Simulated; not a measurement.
{"formula": "Bi4TeS5", "space_group": "C2/m", "property": "Seebeck coefficient against doping and temperature", "of": {"carriers": "holes"}, "method": {"name": "Boltzmann equation at a constant relaxation time, on r²SCAN's bands with spin–orbit coupling and without rVV10", "program": "The DFT code and BoltzTraP2 26.3.1", "known_error": "In our tests on 18 doped crystals with gaps under 1 eV in r²SCAN, it missed 76 measured coefficients by 24 μV/K in the median, and nine in ten by under 100. Our checks add no k-points between the lines that a note describes, so a value can occasionally be off by several times what they show, above all where many bands cross near an edge, as in a supercell."}, "notes": ["The undoped values hang on the gap, and the coefficient above all on the assumption that electrons and holes have the same relaxation time.", "Each mass is that of one parabolic band with as many holes and the same conductivity or Seebeck coefficient. Those are of the holes alone, and count the undoped crystal's own among them.", "The values without an axis are for grains of all orientations side by side. In so low a symmetry the axes are the conductivity's principal ones, which are found anew at each doping and temperature.", "While one sign of carrier conducts, the coefficient depends on how the relaxation time changes with energy, and not on its length. The second set of values has scattering in proportion to the density of states, which in doped crystals missed measurements by more, nearly always falling short, and sometimes had the wrong sign.", "The highest power factor is sought among the dopings of 10¹⁷ to 10²¹ per cm³ that give the coefficient the carriers' own sign, and leave the Fermi level within 0.5 eV of the gap.", "Doping only moves the Fermi level in the static crystal's bands, which is crude at 10²¹ per cm³. Phonon drag and polarons are left out, and whether the crystal can be so doped or so heated isn't calculated.", "The remaining notes are on the crystal's structure and ground state.", "The ground state's two gaps alone don't show whether spin–orbit coupling has inverted the bands.", "Without spin–orbit coupling, the gap in r²SCAN+rVV10 of a compound of Pb, Bi or Po can be far wider than the real one, as it is in PbTe and Bi₂Te₃.", "With spin–orbit coupling a gap in r²SCAN+rVV10 is usually too narrow, unless the bands are inverted, so it needn't be nearer the real one than the gap without."], "caution": "Some of these results are doubtful; see the notes after them.", "structure": {"cell": {"a": 17.809, "b": 4.118, "c": 8.388, "beta": 105.87}, "sites": [["Bi", "4i", 0.186, 0, 0.1182], ["Bi", "4i", 0.4797, 0, 0.7108], ["Te", "2a", 0, 0, 0], ["S", "2c", 0, 0, 0.5], ["S", "4i", 0.338, 0, 0.1209], ["S", "4i", 0.3309, 0, 0.6523]], "relaxed_in": "r²SCAN+rVV10", "starting_structure": "a calculated one from the Alexandria database"}, "values": {"net_doping_per_cm3": [1e+18, 1e+19, 1e+20, 1e+21], "seebeck_coefficient_microvolt_per_K": {"300 K": [364, 336, 162, 47], "600 K": [-128, 21, 234, 95], "900 K": [-120, -101, 110, 132]}, "seebeck_coefficient_with_scattering_by_density_of_states_microvolt_per_K": {"300 K": [null, null, null, -25], "600 K": [-200, -190, 84, 8], "900 K": [-156, -160, -134, 22]}, "seebeck_coefficient_by_axis_microvolt_per_K": {"best conducting": {"300 K": [520, 341, 162, 20], "600 K": [-215, -128, 232, 63], "900 K": [-165, -156, 230, 101]}, "second": {"300 K": [147, 327, 162, 81], "600 K": [-200, 234, 238, 134], "900 K": [-188, -171, 31, 166]}, "third": {"300 K": [101, 318, 164, 96], "600 K": [323, -68, 239, 142], "900 K": [291, 278, -20, 170]}}, "conductivity_over_relaxation_time_1e18_per_ohm_m_s": {"300 K": [0.1, 0.81, 7.3, 38], "600 K": [1.7, 1.5, 5.1, 31], "900 K": [5.9, 5.6, 5.4, 25]}, "conductivity_over_relaxation_time_by_axis_1e18_per_ohm_m_s": {"best conducting": {"300 K": [0.18, 1.7, 15, 67], "600 K": [2.6, 1.9, 10, 53], "900 K": [8.8, 8.1, 7.2, 40]}, "second": {"300 K": [0.088, 0.55, 4.8, 31], "600 K": [1.8, 1.7, 3.8, 28], "900 K": [6.9, 6.3, 5.9, 25]}, "third": {"300 K": [0.034, 0.2, 1.7, 15], "600 K": [0.78, 0.93, 1.6, 13], "900 K": [2.1, 2.3, 3.1, 11]}}, "undoped_seebeck_coefficient_microvolt_per_K": {"300 K": -219, "600 K": -141, "900 K": -122}, "undoped_seebeck_coefficient_with_scattering_by_density_of_states_microvolt_per_K": {"300 K": -335, "600 K": -199, "900 K": -156}, "undoped_seebeck_coefficient_by_axis_microvolt_per_K": {"best conducting": {"300 K": -371, "600 K": -220, "900 K": -166}, "second": {"300 K": null, "600 K": -220, "900 K": -189}, "third": {"300 K": null, "600 K": 340, "900 K": 292}}, "undoped_conductivity_over_relaxation_time_1e18_per_ohm_m_s": {"300 K": 0.082, "600 K": 1.8, "900 K": 6.0}, "undoped_conductivity_over_relaxation_time_by_axis_1e18_per_ohm_m_s": {"best conducting": {"300 K": 0.14, "600 K": 2.7, "900 K": 8.9}, "second": {"300 K": 0.069, "600 K": 1.9, "900 K": 7.0}, "third": {"300 K": 0.037, "600 K": 0.75, "900 K": 2.1}}, "undoped_carriers_of_each_sign_per_cm3": {"300 K": 2.4e+17, "600 K": 7.4e+18, "900 K": 3.3e+19}, "fermi_level_below_the_valence_band_top_eV": {"300 K": [-0.07, -0.01, 0.06, 0.2], "600 K": [-0.13, -0.1, 0.0, 0.17], "900 K": [-0.17, -0.16, -0.08, 0.12]}, "conductivity_mass_in_electron_masses": {"300 K": [0.34, 0.35, 0.39, 0.75], "600 K": [0.53, 0.53, 0.56, 0.9], "900 K": [0.8, 0.8, 0.82, 1.1]}, "seebeck_mass_in_electron_masses": {"300 K": [1.3, 1.4, 1.5, 1.6], "600 K": [1.5, 1.6, 1.6, 1.7], "900 K": [1.7, 1.7, 1.7, 1.8]}, "highest_power_factor_over_relaxation_time_1e10_W_per_m_K2_s": {"300 K": 19, "600 K": 36, "900 K": 45}, "doping_at_that_power_factor_per_cm3": {"300 K": 1e+20, "600 K": 3e+20, "900 K": 7e+20}, "seebeck_coefficient_at_that_power_factor_microvolt_per_K": {"300 K": 156, "600 K": 162, "900 K": 150}, "gap_of_these_bands_eV": 0.19}, "ground_state": {"method": "r²SCAN+rVV10", "program": "dft", "energy_above_hull_meV_per_atom": 134, "magnetic_order": "none"}, "notes_on_the_results": {"notes": ["The undoped crystal's own electrons and holes change the coefficient by 10 μV/K or more up to 10¹⁸ per cm³ at 300 K, up to 10²⁰ at 600 K and up to 10²⁰ at 900 K, and the second set's often at heavier doping and lower temperature too. Those values, of which some even have their sign reversed, hang on the gap, and on giving electrons and holes the same relaxation time. r²SCAN usually makes a gap too narrow. HSE06 gives these bands a gap of 0.33 eV.", "The bands have a gap of 0.19 eV, against a gap of 0.85 eV without spin–orbit coupling.", "Within 0.3 eV of their top, the valence bands have maxima at the zone-boundary point k = (1, 0, 0) (one valley), at Γ (one valley, 0.02 eV lower), at the zone-boundary point k = (0.5, 0.5, 0) (2 valleys, 0.18 eV lower), at the zone-boundary point k = (1, 0, 0) (one valley, 0.19 eV lower) and further off at other points. Here k is in the reciprocal axes of the conventional cell. Valleys with a barrier of under 15 meV between them count as one. Where two bands cross, the interpolation can make the crossing look like a valley.", "The sums count the calculated bands' states within 1.2 eV of the band edges, with BoltzTraP2's limit on the Fermi function's argument (fd._FD_XMAX) set to 60. For the second set, our script finds the mean squared velocity at each energy in bins of 0.005 meV, on up to eight randomly shifted k-meshes.", "BoltzTraP2 interpolated the bands from 1,511 k-points that symmetry leaves distinct, and misses further points near the edges by about 1 meV. The crystal's lattice planes lie up to 8.6 Å apart, so each k-point near a band edge was put on a line of 12 across the zone, at right angles to those planes. As a check, the sums were repeated with lines of half as many, and with a Fourier series that is smoother from one line to the next, and on a coarser mesh of the interpolated bands, each time with other random shifts. That changes the given tables of Seebeck coefficients and conductivities by 5% or less, with a coefficient's size taken as at least 86 μV/K and at most 500. Any that it changes by over 5%, or doesn't give, is null, as is an axis's coefficient wherever its conductivity is. So is any mass or power factor that rests on one, or itself changes by over 10%, or whose best doping isn't settled."]}, "run_times": {"this_property": ["r²SCAN single point, 2 runs (10 atoms): 9 s (36 k-points) and 11 s (135 k-points) on 4 vCPUs (Intel Xeon).", "r²SCAN single point with band energies, 2 runs (10 atoms, 96 k-points): 11 s (bands at 66 k-points) and 29 s (bands at 157 k-points) on 4 vCPUs (AMD EPYC 9R45).", "r²SCAN+SOC single point with band energies, 4 runs (10 atoms, 80 k-points): from 19 s (bands at 40 k-points) to 73 s (bands at 181 k-points) on 16 vCPUs (AMD EPYC), summing to 3.2 min.", "r²SCAN+SOC single point with band energies, 4 runs (10 atoms, 80 k-points): from 50 s (bands at 233 k-points) to 2.1 min (bands at 232 k-points) on 16 vCPUs (Intel Xeon), summing to 6.4 min.", "BoltzTraP2, band interpolation and Boltzmann transport, 4 runs (10 atoms, 9 bands): from 27 s to 78 s (both of those: 1,511 irreducible k-points) on 4 vCPUs (AMD EPYC), summing to 3.6 min.", "BoltzTraP2, band interpolation and search for valleys (10 atoms, 9 bands, 587 irreducible k-points): 19 s on 4 vCPUs (AMD EPYC).", "Together these used 2.9 vCPU-hours."]}}